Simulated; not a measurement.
{"material": "amorphous Al₅₁Si₄₉ oxynitride with 37% N", "family": "silicate glasses and oxynitrides", "design": {"base": "Si", "second": "Al", "second_percent": 51, "third": null, "third_percent": 0, "fourth": null, "fourth_percent": 0, "nitrogen": 37}, "nominal_atomic_percent": {"Al": 20.63, "N": 22.04, "O": 37.52, "Si": 19.82}, "method": "One cell of this glass, which learned potentials quenched from the melt and DFT then relaxed. One cell's values scatter about the glass's. Springs kept the hot anions from pairing. So fast a quench leaves more disorder than a real glass has, and the composition may really crystallise or unmix. VASP then calculated the cells in r²SCAN+rVV10 at one k-point, without spin. A learned potential proposes how the ions follow a strain or a field, and directions in which it slides are pinned. That can leave one cell's modulus a fifth too high. The moduli are Voigt's averages, an upper bound. Neighbours are counted within 1.32 times the cation's usual distance to its three nearest anions, and their means are over the cations. The mean bond length averages each kind of bond's median. The formation energy is from the elements' crystals and molecules, with no correction. The electrons' responses are plain r²SCAN's. The spectrum is of independent electrons on a finer mesh, with the empty bands raised by HSE06's shift. Tauc's line is fitted where α is 30,000 to 200,000 per cm, and no gap is given where it ends well below the cells' lowest transitions. The index is at 633 nm, from ε∞ in a finite field, with that spectrum's dispersion.", "check_against_measurements": {"summary": "Against measurements on dense films and bulk glasses of oxides and oxynitrides, this method's mean error, and its root-mean-square error in a change, were: density 1% low and 5% (45 cases); Young's modulus 18% low and 21% (29 cases); index 1% high and 3% (34 cases); dielectric constant κ 3% low and 37% (76 cases); Tauc gap 13% low and 23% (31 cases, and 1 with no value). Over amorphous materials of all sorts, they were 1% high and 2% for 50 bond lengths, and 1% high and 13% for 53 coordination numbers. No formation energy or thermal conductivity was compared.", "properties": {"density": {"bar": "met", "least_change_taken_as_resolved": "12%"}, "Young's modulus": {"bar": "missed, with an error in a change of 21% (23% among films), against a bar of 11% and 64% for predicting no change", "least_change_taken_as_resolved": "26%"}, "refractive index": {"bar": "missed, with an error in a change of 4.1% among films, against a bar of 3.5% and 19% for predicting no change", "least_change_taken_as_resolved": "7%"}, "dielectric constant κ": {"bar": "missed, with an error in a change of 37% (45% among films), against a bar of 15% and 90% for predicting no change", "least_change_taken_as_resolved": "57%"}, "Tauc gap": {"bar": "missed, with an error in a change of 23%, against a bar of 9% and 39% for predicting no change", "least_change_taken_as_resolved": "26%"}, "mean bond length": {"bar": "missed, with an error in a change of 2.7% among films, against a bar of 2% and 22% for predicting no change", "least_change_taken_as_resolved": "4%"}, "mean coordination number": {"bar": "missed, with an error in a change of 13% (15% among films), against a bar of 10% and 69% for predicting no change", "least_change_taken_as_resolved": "17%"}}}, "atoms_in_the_cell": {"Al": 20, "N": 22, "O": 37, "Si": 20}, "density_g_per_cm3": 2.786, "youngs_modulus_gpa": 143.484, "mean_coordination": 4.1, "mean_bond_length_angstrom": 1.745, "formation_energy_ev_per_atom": -2.287, "static_dielectric_constant": 7.238, "refractive_index": 1.741, "tauc_gap_ev": 5.304, "bulk_modulus_gpa": 111.849, "shear_modulus_gpa": 55.779, "electronic_dielectric_constant": 2.973, "hse06_gap_between_levels_at_gamma_ev": 4.524, "failures": [], "structure_from_the_learned_potential": {"cubic_cell_side_angstrom": 10.616, "positions_angstrom": {"Al": [[5.763, 10.455, 9.798], [0.961, 2.351, 5.156], [8.877, 5.796, 9.648], [7.248, 3.899, 2.561], [7.821, 8.459, 0.3], [5.727, 6.653, 3.174], [1.461, 1.698, 8.289], [3.543, 0.934, 3.026], [8.939, 10.221, 5.162], [9.777, 3.204, 1.046], [0.835, 10.468, 4.496], [1.385, 4.428, 2.322], [5.795, 9.387, 4.266], [3.23, 6.645, 8.457], [6.132, 2.969, 7.121], [8.534, 6.988, 6.924], [0.332, 6.625, 7.824], [8.811, 2.65, 9.322], [0.152, 7.44, 4.833], [9.999, 9.406, 2.379]], "N": [[6.651, 3.551, 0.9], [4.186, 1.916, 1.576], [9.1, 1.696, 0.268], [4.53, 8.887, 5.535], [0.87, 2.887, 1.568], [0.7, 8.449, 1.398], [8.71, 10.178, 6.996], [1.921, 1.365, 3.832], [7.903, 9.917, 9.751], [2.022, 7.16, 4.672], [10.122, 9.09, 4.179], [6.464, 0.72, 0.652], [6.621, 2.282, 3.089], [1.877, 7.688, 7.891], [6.898, 5.684, 9.55], [7.588, 7.871, 8.188], [10.314, 0.951, 5.518], [2.191, 0.31, 1.335], [0.853, 10.579, 7.982], [2.614, 2.255, 9.621], [5.971, 10.023, 7.961], [1.709, 2.705, 6.783]], "O": [[6.721, 5.214, 3.64], [2.806, 5.019, 2.989], [9.236, 5.766, 7.944], [6.298, 8.27, 3.103], [4.494, 6.506, 4.334], [8.936, 7.086, 0.549], [0.46, 3.801, 4.163], [2.706, 9.419, 3.358], [7.515, 6.679, 5.579], [3.681, 6.572, 10.099], [7.286, 10.458, 4.482], [3.0, 4.762, 8.164], [6.249, 4.521, 6.361], [9.332, 4.157, 10.186], [9.895, 1.96, 8.119], [4.751, 4.012, 9.852], [4.992, 0.426, 3.973], [5.937, 8.069, 10.386], [9.946, 6.165, 3.965], [6.529, 1.863, 5.86], [5.219, 6.311, 1.573], [3.071, 4.704, 5.544], [4.889, 7.435, 7.96], [3.581, 8.491, 1.174], [0.864, 5.307, 6.829], [7.105, 3.071, 8.769], [8.542, 4.208, 5.089], [10.12, 7.608, 6.492], [9.032, 4.047, 2.537], [3.401, 9.787, 7.791], [10.459, 0.47, 2.616], [4.098, 0.06, 10.103], [4.552, 2.624, 7.695], [1.885, 9.545, 5.732], [0.506, 5.673, 1.471], [8.483, 9.662, 1.497], [0.131, 6.627, 9.695]], "Si": [[6.35, 4.143, 9.985], [5.895, 2.079, 1.499], [3.29, 1.208, 0.254], [9.68, 4.609, 4.007], [7.192, 5.148, 5.263], [6.399, 1.301, 4.392], [1.879, 9.32, 7.492], [1.12, 1.395, 2.24], [0.088, 6.992, 0.672], [3.71, 3.327, 8.851], [2.091, 4.329, 6.764], [7.62, 9.574, 8.106], [4.747, 9.141, 7.212], [6.284, 7.105, 8.899], [4.523, 7.312, 0.586], [10.054, 0.568, 7.218], [2.957, 8.557, 4.846], [2.228, 9.204, 1.687], [3.056, 5.815, 4.358], [8.111, 0.402, 0.443]]}}, "structure_relaxed_by_dft": {"cubic_cell_side_angstrom": 10.606, "positions_angstrom": {"Al": [[5.761, 10.448, 9.791], [0.964, 2.348, 5.152], [8.861, 5.794, 9.634], [7.244, 3.891, 2.567], [7.786, 8.45, 0.341], [5.732, 6.639, 3.165], [1.428, 1.714, 8.288], [3.536, 0.915, 3.029], [8.932, 10.21, 5.157], [9.763, 3.203, 1.044], [0.824, 10.464, 4.471], [1.383, 4.416, 2.317], [5.793, 9.374, 4.246], [3.23, 6.642, 8.439], [6.13, 2.961, 7.124], [8.532, 6.984, 6.919], [0.335, 6.616, 7.822], [8.807, 2.653, 9.313], [0.154, 7.44, 4.837], [9.975, 9.39, 2.385]], "N": [[6.649, 3.547, 0.91], [4.177, 1.897, 1.583], [9.112, 1.689, 0.255], [4.526, 8.89, 5.522], [0.864, 2.881, 1.557], [0.687, 8.44, 1.402], [8.697, 10.175, 6.993], [1.918, 1.368, 3.828], [7.901, 9.884, 9.756], [2.022, 7.164, 4.658], [10.106, 9.079, 4.185], [6.463, 0.736, 0.639], [6.625, 2.274, 3.089], [1.876, 7.688, 7.89], [6.886, 5.673, 9.534], [7.574, 7.858, 8.178], [10.296, 0.956, 5.508], [2.173, 0.301, 1.316], [0.85, 10.578, 7.978], [2.599, 2.254, 9.614], [5.969, 10.023, 7.958], [1.715, 2.705, 6.777]], "O": [[6.721, 5.208, 3.642], [2.804, 5.031, 2.968], [9.228, 5.751, 7.929], [6.297, 8.262, 3.068], [4.498, 6.51, 4.324], [8.91, 7.078, 0.553], [0.472, 3.8, 4.154], [2.715, 9.432, 3.348], [7.514, 6.684, 5.567], [3.707, 6.549, 10.071], [7.281, 10.44, 4.482], [3.006, 4.76, 8.154], [6.249, 4.519, 6.368], [9.307, 4.159, 10.182], [9.911, 1.966, 8.122], [4.746, 3.977, 9.857], [4.992, 0.423, 3.964], [5.929, 8.061, 10.386], [9.943, 6.165, 3.969], [6.534, 1.856, 5.864], [5.227, 6.282, 1.568], [3.075, 4.699, 5.523], [4.879, 7.444, 7.949], [3.569, 8.451, 1.183], [0.875, 5.31, 6.814], [7.097, 3.064, 8.766], [8.543, 4.207, 5.098], [10.118, 7.606, 6.496], [9.026, 4.043, 2.542], [3.396, 9.8, 7.769], [10.465, 0.454, 2.633], [4.097, 0.051, 10.102], [4.545, 2.625, 7.682], [1.87, 9.542, 5.724], [0.494, 5.655, 1.463], [8.463, 9.662, 1.514], [0.116, 6.622, 9.683]], "Si": [[6.342, 4.136, 9.986], [5.883, 2.076, 1.504], [3.282, 1.205, 0.253], [9.678, 4.608, 4.007], [7.19, 5.147, 5.265], [6.396, 1.297, 4.394], [1.874, 9.319, 7.488], [1.119, 1.396, 2.233], [0.08, 6.984, 0.675], [3.698, 3.318, 8.844], [2.099, 4.324, 6.749], [7.613, 9.561, 8.109], [4.745, 9.155, 7.198], [6.272, 7.095, 8.889], [4.527, 7.29, 0.586], [10.043, 0.57, 7.207], [2.953, 8.561, 4.84], [2.221, 9.192, 1.677], [3.054, 5.82, 4.345], [8.108, 0.406, 0.435]]}}, "run_times": ["melt and quench on the learned potential PET-MAD-S 1.6 (with VASP's single points, to correct its pressure), 6 runs (99 to 101 atoms): 5,930 to 7,014 s each on 4 vCPUs (AMD EPYC).", "r²SCAN+rVV10 relaxation in VASP, 6 runs (99 to 101 atoms): 152 to 371 s each on 16 vCPUs (AMD EPYC, Intel Xeon).", "r²SCAN response to a field in VASP, 4 runs (99 to 101 atoms): 545 to 828 s each on 16 vCPUs (AMD EPYC).", "r²SCAN+rVV10 force constants in VASP, 4 runs (99 to 101 atoms): 332 to 773 s each on 16 vCPUs (AMD EPYC, Intel Xeon).", "r²SCAN+rVV10 elastic constants in VASP, 6 runs (99 to 101 atoms): 493 to 919 s each on 16 vCPUs (AMD EPYC).", "HSE06 levels in VASP, 4 runs (99 to 101 atoms): 78 to 121 s each on 16 vCPUs (AMD EPYC).", "r²SCAN optical spectrum in VASP, 4 runs (99 to 101 atoms): 357 to 488 s each on 16 vCPUs (AMD EPYC)."]}